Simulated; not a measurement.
{"material": "amorphous SiO₂/largely crystalline HfO₂ with an oxide layer of 50% Bi and 50% Rb", "family": "dipole layers between amorphous silica and largely crystalline hafnia", "design": {"dopant": "Rb", "codopant": "Bi", "share": 50}, "added_cations_1e14_per_cm2": {"Bi": 3.63, "Rb": 3.63}, "method": "Learned potentials made this structure. NEP89 quenched the two films, and PET-MAD relaxed them, and then, with every mass set to 25 u, melted the middle of the stack at 5000 K, held it at 3200 K for 4.5 ps, cooled it to 1400 K in 9 ps and then to 100 K, and relaxed it. r²SCAN at 500 eV (PAW, Γ point, dipole correction) then relaxed it for up to 12 steps, towards 0.12 eV/Å. Atoms tagged 0 stayed where the potentials put them, and those tagged 2 moved as one body. The undoped stacks' and crystalline oxides' values were calculated beforehand in the DFT code, with the same PAW files. A threshold shift is the vacuum step of a blank, which is the same stack with a layer of HfO₂, less this stack's.", "check_against_measurements": "This method missed its check: for six elements, differences between mean shifts were 0.32 V off, where 0.25 was allowed and predicting no change gives 0.44. That supports a large change's direction, and not its size. The other quantities are unchecked. No measured shift was compared for Bi. No measured shift was compared for Rb.", "limits": "There is no silicon channel, gate metal or fixed charge, and the layer was put at the interface by hand. The potentials have no explicit long-range electrostatics. PET-MAD's energies favour large dipoles more than r²SCAN's do, so it probably exaggerates differences between layers. The slab's free faces can set its gap. The melt's height is fixed by an assumed volume for each oxide, which the added thickness mostly repeats.", "note": "This is one small glass. Its step scatters from glass to glass by 0.6 to 1.2 V, depending on the layer, so only the mean of many is a prediction. A state's shares are as the DFT code divides it among the atoms, and another division would give other shares.", "zero_of_the_shifts": "The blank only adds HfO₂ to HfO₂, which should shift nothing, yet its vacuum step lies 0.26 ± 0.05 V from that of the stack with no layer, for an unknown cause. So the zero of these shifts is unsure by about that much, and those from the blank were mostly more negative than the measured ones.", "threshold_shift_of_all_cells_V": {"mean": -1.422, "standard_error": 0.084, "cells": 125, "mean_from_the_stack_with_no_layer": -1.171}, "r2SCAN": {"vacuum_step_hafnia_less_silica_eV": 1.473, "slab_gap_eV": 2.382, "highest_filled_state_shares": {"Si": 0.0, "O": 0.95, "Hf": 0.05, "Rb": 0.0, "Bi": 0.0}, "lowest_empty_state_shares": {"Si": 0.36, "O": 0.6, "Hf": 0.0, "Rb": 0.02, "Bi": 0.01}, "threshold_shift_V": -2.866, "largest_force_left_eV_per_angstrom": 0.115, "dopants": {"Bi": {"effective_coordination_number": 2.96, "oxygen_bond_angstrom": 2.122, "share_of_its_oxygens_on_Si": 0.58, "share_of_its_oxygens_on_Hf": 0.42}, "Rb": {"effective_coordination_number": 5.81, "oxygen_bond_angstrom": 3.015, "share_of_its_oxygens_on_Si": 0.76, "share_of_its_oxygens_on_Hf": 0.28}}, "Si_O_Si_bridges": 42, "oxygens_on_one_Si": 11, "O_O_bonds": 0}, "structure_from_the_learned_potentials": {"cell_angstrom": [10.5, 10.5, 30.0], "elements": "Si O O O O O O O O O Si Si O Si O O O O O Si O O Si Si Si O O Si O O O O O Si Si Si Si O O O Si O Si O O Si O Si O O O O O O O Si Si O O Si O Si Si O O Si O O O O O Si Hf Hf O Hf Hf O O O Hf O Hf O O O O O O O O O O O Hf Hf O O O O O O O O O O O Hf O O O Hf O Hf Hf O Hf O O Hf O Hf Hf O O Hf O O Hf O O Hf Hf O Hf O O O Hf O Hf O O Hf Rb O Rb Rb Rb O O Bi Bi Bi O O O Bi O O", "tags": "0100100000001111101000011001101000111101010101101010101100100110000111101112121222122222222111221122211212211212121112121222111221112121111212211111111111111111", "positions_angstrom": [[1.001, 0.464, 6.48], [0.206, 1.223, 10.469], [0.733, 9.462, 5.854], [10.414, 1.648, 6.139], [0.935, 6.711, 13.873], [9.079, 9.995, 8.818], [3.467, 5.588, 7.693], [7.79, 6.24, 5.492], [2.524, 7.428, 5.867], [0.857, 7.606, 7.805], [3.625, 1.691, 6.944], [9.263, 5.832, 6.075], [8.667, 0.495, 12.163], [4.39, 8.662, 13.499], [6.17, 1.472, 12.3], [8.341, 2.898, 12.958], [7.771, 6.745, 11.399], [1.061, 4.887, 8.042], [2.838, 8.283, 12.982], [0.24, 6.236, 8.435], [2.949, 3.075, 7.431], [9.174, 3.035, 8.172], [0.988, 7.881, 6.203], [9.016, 5.822, 10.848], [4.093, 3.396, 10.863], [4.939, 6.402, 5.544], [7.831, 2.153, 6.114], [0.096, 10.414, 15.39], [10.275, 6.494, 9.969], [4.55, 7.909, 7.625], [4.95, 2.427, 9.815], [6.599, 3.22, 8.172], [0.977, 0.293, 8.086], [2.572, 4.368, 8.305], [7.725, 1.78, 11.936], [10.335, 0.451, 9.22], [10.037, 5.789, 13.76], [7.299, 9.062, 10.653], [10.41, 6.859, 5.483], [5.503, 8.025, 12.362], [3.802, 6.824, 6.66], [7.825, 2.298, 10.363], [9.294, 2.764, 6.548], [8.258, 4.773, 9.885], [5.089, 1.95, 6.276], [6.486, 7.718, 11.142], [2.855, 4.012, 9.863], [7.906, 3.385, 9.149], [10.407, 4.315, 14.376], [3.947, 0.714, 8.178], [4.412, 10.303, 13.276], [9.305, 6.053, 7.699], [1.18, 9.251, 14.872], [6.349, 5.993, 7.654], [4.866, 4.532, 11.574], [4.662, 0.896, 12.119], [7.565, 9.588, 9.148], [6.233, 4.165, 5.718], [0.217, 8.816, 12.459], [6.339, 5.727, 6.048], [6.504, 0.295, 8.923], [5.04, 0.888, 9.375], [1.3, 8.284, 13.55], [2.498, 0.951, 6.033], [7.126, 8.416, 8.129], [6.422, 2.822, 6.585], [9.533, 4.225, 5.823], [9.816, 5.319, 12.144], [5.559, 7.211, 9.915], [3.62, 2.155, 11.955], [4.577, 0.029, 10.69], [5.906, 7.376, 8.36], [1.744, 3.015, 20.365], [8.862, 2.843, 20.403], [8.738, 1.512, 18.797], [8.857, 7.094, 24.088], [5.355, 8.123, 20.376], [1.853, 8.348, 22.504], [3.708, 9.529, 20.789], [1.856, 0.374, 22.699], [3.606, 9.761, 22.988], [5.356, 8.349, 22.506], [7.072, 5.557, 19.362], [0.109, 5.944, 24.512], [3.606, 3.138, 24.459], [8.856, 5.622, 22.702], [0.106, 8.384, 24.461], [5.354, 3.098, 22.503], [7.102, 3.136, 24.458], [7.105, 8.387, 24.464], [3.607, 0.698, 24.512], [1.924, 9.883, 18.963], [3.685, 4.225, 20.85], [5.586, 1.498, 18.838], [3.606, 4.509, 22.988], [0.106, 9.759, 22.99], [3.443, 1.195, 17.158], [7.11, 6.992, 20.767], [0.107, 3.136, 24.457], [7.105, 0.697, 24.517], [1.856, 3.099, 22.503], [2.482, 7.189, 18.475], [10.456, 4.252, 20.837], [3.607, 5.947, 24.515], [3.627, 6.985, 20.637], [8.855, 8.349, 22.506], [5.358, 0.373, 22.698], [0.034, 0.331, 19.005], [3.313, 4.841, 17.081], [5.355, 5.623, 22.699], [0.249, 7.057, 20.229], [7.106, 9.759, 22.992], [0.354, 1.386, 14.68], [1.858, 7.094, 24.086], [5.34, 2.857, 20.368], [8.664, 6.748, 18.786], [7.15, 0.314, 19.36], [8.855, 0.372, 22.703], [5.486, 9.496, 18.813], [5.357, 1.844, 24.086], [7.111, 9.489, 20.883], [8.856, 1.845, 24.088], [5.355, 7.094, 24.088], [7.104, 5.948, 24.512], [3.454, 1.801, 20.196], [3.833, 0.296, 18.898], [4.791, 8.044, 14.869], [0.107, 0.697, 24.513], [1.857, 1.846, 24.086], [8.723, 4.226, 18.853], [0.097, 9.497, 20.78], [1.971, 8.281, 20.27], [7.104, 4.51, 22.988], [8.799, 9.515, 18.881], [0.107, 4.51, 22.987], [5.44, 4.252, 18.927], [7.109, 4.234, 20.895], [0.159, 0.155, 16.959], [8.914, 8.132, 20.346], [1.859, 5.624, 22.696], [10.387, 5.482, 18.999], [3.602, 8.388, 24.458], [8.855, 3.098, 22.504], [3.724, 5.516, 19.154], [2.695, 8.44, 10.16], [7.128, 1.721, 20.806], [8.806, 2.917, 16.366], [5.854, 5.324, 13.863], [7.112, 8.158, 16.512], [9.106, 9.879, 14.979], [0.105, 1.699, 20.603], [2.189, 2.724, 16.715], [10.466, 2.656, 12.99], [2.148, 6.555, 16.488], [1.814, 4.675, 19.231], [1.168, 2.227, 18.476], [0.376, 5.651, 17.087], [8.689, 9.036, 13.117], [5.471, 6.744, 18.794], [8.809, 6.674, 14.237]]}, "structure_after_r2SCAN": {"cell_angstrom": [10.5, 10.5, 30.0], "elements": "Si O O O O O O O O O Si Si O Si O O O O O Si O O Si Si Si O O Si O O O O O Si Si Si Si O O O Si O Si O O Si O Si O O O O O O O Si Si O O Si O Si Si O O Si O O O O O Si Hf Hf O Hf Hf O O O Hf O Hf O O O O O O O O O O O Hf Hf O O O O O O O O O O O Hf O O O Hf O Hf Hf O Hf O O Hf O Hf Hf O O Hf O O Hf O O Hf Hf O Hf O O O Hf O Hf O O Hf Rb O Rb Rb Rb O O Bi Bi Bi O O O Bi O O", "tags": "0100100000001111101000011001101000111101010101101010101100100110000111101112121222122222222111221122211212211212121112121222111221112121111212211111111111111111", "positions_angstrom": [[1.001, 0.464, 6.48], [0.262, 1.155, 10.497], [0.733, 9.462, 5.854], [10.414, 1.648, 6.139], [1.067, 6.687, 13.828], [9.079, 9.995, 8.818], [3.467, 5.588, 7.693], [7.79, 6.24, 5.492], [2.524, 7.428, 5.867], [0.857, 7.606, 7.805], [3.625, 1.691, 6.944], [9.263, 5.832, 6.075], [8.66, 0.434, 12.126], [4.491, 8.688, 13.524], [6.21, 1.521, 12.274], [8.445, 2.879, 12.897], [7.798, 6.725, 11.411], [1.061, 4.887, 8.042], [2.968, 8.256, 12.978], [0.24, 6.236, 8.435], [2.949, 3.075, 7.431], [9.174, 3.035, 8.172], [0.988, 7.881, 6.203], [9.047, 5.815, 10.865], [4.127, 3.414, 10.852], [4.939, 6.402, 5.544], [7.831, 2.153, 6.114], [0.347, 10.451, 15.369], [10.281, 6.504, 9.961], [4.55, 7.909, 7.625], [4.951, 2.437, 9.787], [6.599, 3.22, 8.172], [0.977, 0.293, 8.086], [2.572, 4.368, 8.305], [7.786, 1.756, 11.919], [10.351, 0.416, 9.241], [10.168, 5.788, 13.757], [7.342, 9.042, 10.64], [10.41, 6.859, 5.483], [5.576, 8.053, 12.374], [3.802, 6.824, 6.66], [7.854, 2.275, 10.335], [9.294, 2.764, 6.548], [8.287, 4.763, 9.896], [5.089, 1.95, 6.276], [6.532, 7.718, 11.154], [2.866, 4.015, 9.859], [7.906, 3.385, 9.149], [10.514, 4.308, 14.347], [3.947, 0.714, 8.178], [4.466, 10.332, 13.28], [9.305, 6.053, 7.699], [1.369, 9.233, 14.856], [6.349, 5.993, 7.654], [4.91, 4.564, 11.529], [4.71, 0.922, 12.125], [7.565, 9.588, 9.148], [6.233, 4.165, 5.718], [0.338, 8.807, 12.468], [6.339, 5.727, 6.048], [6.504, 0.295, 8.923], [5.042, 0.892, 9.378], [1.43, 8.262, 13.553], [2.498, 0.951, 6.033], [7.126, 8.416, 8.129], [6.422, 2.822, 6.585], [9.533, 4.225, 5.823], [9.88, 5.33, 12.138], [5.595, 7.215, 9.922], [3.668, 2.184, 11.95], [4.594, 0.047, 10.698], [5.906, 7.376, 8.36], [2.356, 3.069, 20.362], [9.464, 2.898, 20.403], [9.338, 1.574, 18.806], [9.468, 7.148, 24.072], [5.954, 8.188, 20.362], [2.465, 8.403, 22.488], [4.307, 9.591, 20.747], [2.468, 0.428, 22.683], [4.217, 9.815, 22.972], [5.967, 8.403, 22.49], [7.682, 5.622, 19.366], [0.721, 5.999, 24.496], [4.217, 3.192, 24.443], [9.468, 5.676, 22.686], [0.718, 8.438, 24.445], [5.966, 3.152, 22.486], [7.714, 3.191, 24.442], [7.717, 8.441, 24.447], [4.219, 0.752, 24.496], [2.516, 9.946, 18.903], [4.296, 4.284, 20.826], [6.191, 1.564, 18.834], [4.218, 4.564, 22.972], [0.718, 9.813, 22.974], [4.062, 1.331, 17.14], [7.711, 7.044, 20.757], [0.718, 3.19, 24.441], [7.717, 0.751, 24.501], [2.468, 3.153, 22.487], [3.077, 7.233, 18.405], [11.07, 4.308, 20.805], [4.218, 6.001, 24.499], [4.218, 7.043, 20.594], [9.467, 8.403, 22.49], [5.97, 0.427, 22.682], [0.626, 0.391, 18.994], [3.891, 4.853, 17.017], [5.966, 5.678, 22.683], [0.869, 7.117, 20.194], [7.717, 9.814, 22.976], [0.52, 1.338, 14.494], [2.469, 7.148, 24.07], [5.951, 2.922, 20.362], [9.276, 6.806, 18.783], [7.752, 0.377, 19.363], [9.467, 0.427, 22.687], [6.078, 9.561, 18.787], [5.968, 1.898, 24.07], [7.713, 9.534, 20.859], [9.467, 1.899, 24.072], [5.967, 7.148, 24.072], [7.716, 6.002, 24.496], [4.056, 1.859, 20.183], [4.43, 0.372, 18.875], [4.927, 8.112, 14.899], [0.718, 0.751, 24.497], [2.469, 1.9, 24.07], [9.326, 4.284, 18.851], [0.713, 9.551, 20.749], [2.567, 8.354, 20.243], [7.716, 4.564, 22.971], [9.407, 9.575, 18.874], [0.719, 4.564, 22.971], [6.042, 4.318, 18.909], [7.711, 4.281, 20.873], [0.592, 0.308, 16.89], [9.521, 8.191, 20.333], [2.47, 5.678, 22.68], [10.989, 5.528, 18.999], [4.214, 8.442, 24.442], [9.467, 3.153, 22.488], [4.328, 5.57, 19.146], [2.71, 8.4, 10.233], [7.732, 1.769, 20.804], [9.223, 2.934, 16.447], [6.15, 5.257, 13.829], [7.364, 8.182, 16.575], [9.332, 9.885, 15.053], [0.718, 1.748, 20.585], [2.75, 2.81, 16.7], [10.589, 2.682, 12.941], [2.694, 6.564, 16.461], [2.432, 4.718, 19.196], [1.777, 2.282, 18.462], [0.945, 5.628, 17.058], [8.838, 9.043, 13.211], [6.078, 6.81, 18.775], [8.944, 6.679, 14.242]]}, "run_times": ["melt and quench of 2 cells with the learned potential PET-MAD, 64 runs (160 atoms): 1,852 to 6,949 s each on 4 vCPUs (AMD EPYC, Intel Xeon).", "r²SCAN relaxation, 125 runs (160 atoms): 99 to 931 s each on 16 vCPUs (AMD EPYC, Intel Xeon).", "HSE06 single point, 3 runs (160 atoms): 389 to 431 s each on 16 vCPUs (AMD EPYC)."]}